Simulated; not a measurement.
{"property": "migration barrier, by several methods", "host": "ZnO", "host_structure": "wurtzite", "defect": "interstitial La", "charge": 3, "unpaired_electrons": 0, "definition": "The highest point of the lowest path that was found on which the guest can travel without end in at least one direction, counted from the defect's lowest form (a form is a relaxed local minimum), at a fixed charge and spin. As for diffusion in equilibrium, the path needn't pass through that form, though a guest that starts there has to get out of it first. The guest may take a host atom's site while that atom stays beside it (within 3.3 Å for the lowest form, unless the path has a lower one, and about 4.7 Å on the way, or 0.3 Å more in the larger cell). It leaves out the energy to form the defect, and any trapping at others. That path is r²SCAN's, for travel in all three dimensions, to within about 0.05 eV. Only this charge was tried. It needn't be the stable one at a given Fermi level.", "in_every_method": "The structures are r²SCAN's, in fixed supercells on the host's r²SCAN lattice, and the other methods' values are at those. A method shares the doubts of those that it builds on. There is no zero-point, thermal or spin–orbit term, and the two functionals have no added dispersion term. The values are for supercells with no spin polarisation, and a state with opposite moments on two parts of the defect can be lower. A charged cell has a uniform background, and no correction, which would nearly cancel in a barrier.", "check_against_measurements": "The only measured barriers of interstitials in oxides were of H, Li and He in TiO₂, SnO₂ and In₂O₃. The methods agreed far better with each other than with those. The search can miss a lower form or path, which no later method would mend, and a measured barrier can include trapping or be along a harder direction.", "methods": [{"method": "r²SCAN", "program": "dft", "how": "Plane-wave PAW DFT, on the host's r²SCAN lattice, with the supercell fixed and all atoms free. Forms were relaxed from many starts and joined by climbing-image elastic bands, in r²SCAN at 420 eV, in 96 sites with one mean-value k-point. The search then went on from its low forms and hops in 300 sites with one mean-value k-point. In all it took 155 relaxations and 147 bands in r²SCAN. r²SCAN's barrier is from single points on the deciding structures, at 520 eV with 2×2×2 k-points. Those runs were made earlier, and aren't among the times below.", "known_error": "It missed 5 measured barriers in oxides by 0.42 eV on average (at worst 1.16 too low).", "doubts": ["Some of these results are doubtful; see the notes after them."], "barrier_eV": 1.25, "notes_on_the_results": {"doubts": ["In r²SCAN a form with the displaced host atom further from the guest, or the host further rearranged, lies up to 0.5 eV below the lowest compact form. It isn't the zero here, so the barrier may be too low by that much, or the defect may break up before it travels."]}}, {"method": "HSE06", "program": "dft", "how": "r²SCAN's value, plus the change from r²SCAN to HSE06 in self-consistent single points, in 96 sites at 520 eV with one mean-value k-point.", "known_error": "It missed 5 measured barriers in oxides by 0.44 eV on average (at worst 1.17 too low).", "barrier_eV": 1.27}, {"method": "RPA+ on r²SCAN's orbitals", "program": "dft", "how": "r²SCAN's value, plus the change from r²SCAN to exact exchange with random-phase correlation and a local short-range correction, evaluated once on r²SCAN's orbitals. That is for the whole cell of 96 sites at 500 eV, without the cores' correlation, at the one k-point (½, ½, 0).", "known_error": "It missed 5 measured barriers in oxides by 0.47 eV on average (at worst 1.16 too low). Another k-point moved its change by up to 0.24 eV in a test with a small gap, and by 0.03 or less in four others.", "barrier_eV": 1.34, "each_run_with_its_scf": ["31.9 minutes on 32 vCPUs, with 27 GiB", "31.4 minutes on 32 vCPUs, with 27 GiB"]}, {"method": "RPA+ on HSE06's orbitals", "program": "dft", "how": "HSE06's value, plus the change from HSE06 to exact exchange with random-phase correlation and a local short-range correction, evaluated once on HSE06's orbitals. That is for the whole cell of 96 sites at 500 eV, without the cores' correlation, at the one k-point (½, ½, 0).", "known_error": "It missed 5 measured barriers in oxides by 0.47 eV on average (at worst 1.16 too low). Other k-points moved its change by up to 0.05 eV in five hops in Si and Ge.", "barrier_eV": 1.34, "each_run_with_its_scf": ["39.0 minutes on 32 vCPUs, with 36 GiB", "41.1 minutes on 32 vCPUs, with 35 GiB"]}, {"method": "CCSD(T) embedded in RPA+", "program": "dft", "how": "The value in RPA+ on HSE06's orbitals, plus the change when coupled cluster with singles, doubles and perturbative triples replaces it for a region around the defect, in the same cell and at the same k-point. It keeps about 8 to 11 virtual natural orbitals for each occupied one, with an MP2 correction for more. The rest of the crystal stays in RPA+.", "known_error": "It missed 5 measured barriers in oxides by 0.46 eV on average (at worst 1.13 too low). A larger region or more virtual orbitals moved it by up to 0.03 eV in five simple closed-shell hops.", "why_null": "It wasn't run, since a region of whole shells, with all the nearest neighbours of the atoms that change, would have over about 48 occupied orbitals, the limit that was set for these machines' memory.", "barrier_eV": null}], "structures": {"about": "r²SCAN's places in the smaller cell, in Å, of the atoms near the change, at the minimum and then at the saddle, where like atoms are paired by nearness. The saddle needn't lie beside the minimum, so the arrows needn't show a single hop, and an atom's periodic image may be nearer to the guest than the place that is shown.", "unit_cell_ang": [[3.235, 0.0, 0.0], [-1.618, 2.802, 0.0], [0.0, 0.0, 5.211]], "supercell_ang": [[0.0, 0.0, 10.422], [0.0, 11.207, 0.0], [-9.705, -5.603, 0.0]], "atoms": ["La 0.00 0.00 0.00 → -0.13 1.11 0.80", "Zn 3.68 -2.13 -3.72 → 3.40 -2.02 -2.69", "Zn -1.56 2.83 -0.16 → -1.66 2.82 -1.03", "Zn 2.27 -1.31 -1.88 → 0.86 -0.47 -1.46", "O 5.27 -3.04 -3.54 → 4.95 -2.95 -3.43", "O 0.32 -2.11 -0.88 → 0.19 -2.11 -0.92", "O 1.99 0.78 -0.88 → 1.82 0.90 -0.65", "O -3.17 3.71 -0.77 → -3.26 3.75 -0.89", "O 3.30 -1.90 -0.41 → 3.31 -1.93 -0.72", "O 1.85 -2.79 -3.30 → 1.84 -2.97 -3.38", "O 3.34 -0.21 -3.30 → 3.48 -0.17 -3.34", "O -1.76 1.02 -0.90 → -1.53 0.86 -0.98", "O 0.16 -0.10 -3.20 → 0.26 -0.19 -3.31", "O 0.19 3.54 -0.73 → 0.15 3.50 -0.70", "O -1.42 2.65 1.80 → -1.41 2.55 2.12", "O 3.47 -2.00 -5.80 → 3.42 -2.01 -6.01", "O -1.39 2.77 -3.37 → -1.48 2.77 -3.18", "O 0.15 -0.09 2.26 → 0.17 -0.07 2.71", "Zn 0.00 -2.05 -2.90 → 0.11 -2.29 -3.03", "O 1.80 2.63 1.81 → 1.72 2.59 1.84", "Zn 1.77 1.02 -2.90 → 1.93 0.92 -3.37", "Zn 5.27 -3.04 -5.57 → 5.02 -2.97 -5.41", "Zn -3.02 3.65 -2.72 → -3.28 3.73 -2.91", "Zn 1.74 -2.96 -5.40 → 1.87 -2.99 -5.35", "Zn 3.43 -0.02 -5.40 → 3.59 -0.23 -5.31", "Zn 0.18 3.71 -2.70 → 0.24 3.71 -2.75", "Zn 1.78 -3.10 0.13 → 1.76 -3.00 -0.10", "Zn 3.57 0.01 0.13 → 3.46 -0.08 -0.06", "Zn -1.55 0.89 2.68 → -1.79 0.84 3.10", "Zn -1.56 0.90 -2.86 → -1.48 0.75 -3.02", "Zn 1.89 2.72 -0.16 → 1.97 2.84 -0.23", "Zn 1.81 0.88 2.68 → 2.03 0.84 2.87", "Zn -3.02 3.66 2.40 → -3.04 3.61 2.47", "Zn -3.06 5.55 -0.12 → -3.07 5.54 -0.12", "Zn 0.17 5.43 -0.12 → 0.15 5.44 -0.11", "Zn 4.98 -2.87 -0.11 → 4.96 -2.86 -0.12", "Zn 0.19 3.61 2.43 → 0.15 3.69 2.60", "Zn 5.03 -4.81 -2.72 → 4.99 -4.76 -2.70", "Zn 1.79 -4.73 -2.70 → 1.82 -4.82 -2.72", "O -3.00 -0.10 1.81 → -2.94 -0.06 1.83", "Zn -3.23 -0.07 -0.16 → -3.09 -0.09 -0.19"]}, "run_times": ["r²SCAN single point, in the DFT code, 2 runs (97 atoms): 12 s each on 16 vCPUs (AMD EPYC).", "HSE06 single point, in the DFT code, 2 runs (97 atoms): 63 to 80 s each on 16 vCPUs (AMD EPYC).", "RPA+ single point on r²SCAN's orbitals, in the DFT code, 2 runs (97 atoms): 1,888 to 1,918 s each on 32 vCPUs (AMD EPYC).", "RPA+ single point on HSE06's orbitals, in the DFT code, 2 runs (97 atoms): 2,345 to 2,469 s each on 32 vCPUs (AMD EPYC)."]}